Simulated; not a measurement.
{"formula": "TaMnAl", "space_group": "Imma", "property": "magnetic ground state among collinear orders", "method": {"name": "r²SCAN", "program": "dft", "known_error": "On metals of V to Ni other than oxides and halides in our tests, it told rightly whether a magnet has a net moment or is an antiferromagnet in 82 of 96, made strong magnets' net moments 14% too large on average, and gave moments to 13 of 22 that have no magnetic order. Its competing phases and elements may have used any of our builds. Put on one zero, their energies agreed within 0.13 meV per atom in nine of ten, but about one magnetic run in fifty ended in another state."}, "notes": ["The moments are spins alone, and a site's is that within a sphere whose radius is about 0.4 of its atom's shortest bond.", "The values with spin–orbit coupling rest on a further run, with no atom moved and the spins started along c. All the others leave it out.", "Plain r²SCAN's moments in the antiferromagnetic metals that we tested were about right where the measured ones are large, but 1 to 2 μB too high where those are about 2 μB or less. Plain r²SCAN also gives moments, small or large, to many metals that have no magnetic order."], "caution": "Some of these results are doubtful; see the notes after them.", "values": {"magnetic_order": "antiferromagnetic", "kind_of_order_is_decided_in_this_method": true, "net_moment_μB_per_formula_unit": 0.0, "site_moments_μB": {"Mn": [2.92, -2.92]}, "with_spin_orbit": {"sizes_of_spin_moments_μB": {"Mn": 2.92}}, "without_it_on_the_same_k_points": {"sizes_of_spin_moments_μB": {"Mn": 2.92}}, "list_of_orders": [{"order": "the ground state's order (spins opposed in all of the Mn–Mn pairs at 2.51 Å, none at 4.32 Å and none at 7.03 Å)", "energy_meV_per_magnetic_atom": -93}, {"order": "spins opposed in all of the Mn–Mn pairs at 2.51 Å, all at 4.32 Å and none at 7.03 Å", "energy_meV_per_magnetic_atom": -89}, {"order": "spins opposed in all of the Mn–Mn pairs at 2.51 Å, half at 4.32 Å and none at 7.03 Å", "energy_meV_per_magnetic_atom": -85}, {"order": "spins opposed in all of the Mn–Mn pairs at 2.51 Å, 1/4 at 4.32 Å and half at 7.03 Å", "energy_meV_per_magnetic_atom": -71}, {"order": "parallel spins", "energy_meV_per_magnetic_atom": 0}]}, "structure": {"cell": {"a": 4.921, "b": 5.123, "c": 7.124}, "sites": [["Ta", "4e", 0, 0.25, 0.6307], ["Mn", "4c", 0.25, 0.25, 0.25], ["Al", "4a", 0, 0, 0]], "relaxed_in": "r²SCAN", "starting_structure": "a calculated one from the Alexandria database"}, "ground_state": {"method": "r²SCAN", "program": "dft", "energy_above_hull_meV_per_atom": 0}, "notes_on_the_results": {"notes": ["By their coarse meshes of k-points, the list's energies can be several meV off.", "Spins are opposed in all of the Mn–Mn pairs at 2.46 Å. The spins form alternating (100) layers, 2.5 Å apart.", "This is the lowest state found from 18 collinear starts. The list's distances and energies, per Mn, are from rougher runs with fewer k-points, on the structure relaxed from parallel spins. With the two compared states relaxed and with the full k-points, this state lies 139 meV per Mn below parallel spins. The list leaves out further states, from −65 up."]}}